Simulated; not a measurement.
{"formula": "La2CrTaN5", "space_group": "P2_1", "property": "band gap", "method": {"name": "HSE06, without phonons or spin–orbit coupling", "program": "dft", "known_error": "In our tests on 44 magnetic insulators of 3d metals, HSE06 missed the measured gap, mostly an edge of absorption, by 0.7 eV on average, and was usually too wide."}, "notes": ["Whether the gap is direct is judged in the zone of the magnetic cell, which is twice as large as the crystal's primitive cell and folds its bands.", "HSE06 can open a false gap in a magnetic chalcogenide, pnictide or intermetallic compound of V, Cr, Fe, Co or Ni that is really a metal, or make a real gap far too wide: in one of our tests three times the measured one.", "HSE06 with spin–orbit coupling isn't set up here for magnets.", "Spin–orbit coupling, which is left out, may change this gap.", "The remaining notes are on the crystal's structure and ground state.", "r²SCAN can choose the wrong magnetic order, or give one to a crystal that really has none."], "caution": "The crystal's structure or ground state is in some doubt; see the notes after the results.", "structure": {"cell": {"a": 3.346, "b": 10.449, "c": 7.27, "beta": 103.06}, "sites": [["La", "2a", 0.1119, 0, 0.2292], ["La", "2a", 0.1168, 0.6331, 0.268], ["Cr", "2a", 0.4426, 0.7608, 0.9051], ["Ta", "2a", 0.2585, 0.3357, 0.4133], ["N", "2a", 0.0532, 0.3385, 0.0907], ["N", "2a", 0.3101, 0.9685, 0.5836], ["N", "2a", 0.3324, 0.7024, 0.6422], ["N", "2a", 0.3598, 0.3184, 0.6844], ["N", "2a", 0.4894, 0.6068, 0.0022]], "relaxed_in": "r²SCAN", "starting_structure": "a calculated one from the Alexandria database"}, "values": {"band_gap_eV": 1.11, "gap_type": "indirect", "least_direct_gap_eV": 1.16, "band_gap_with_spin_orbit_eV": null}, "ground_state": {"method": "r²SCAN", "program": "dft", "energy_above_hull_meV_per_atom": 96, "band_gap_eV": 0.3, "band_gap_with_spin_orbit_eV": 0.29, "magnetic_order": "antiferromagnetic"}, "notes_on_the_results": {"notes": ["The remaining notes are on the crystal's structure and ground state.", "The crystal's relaxation began in space group Cmc2_1 with 18 atoms in the primitive cell, and didn't keep that symmetry.", "Against the structure on which the magnetic orders were first compared, the lowest one's relaxation strains the crystal by up to 1.5% and shifts atoms by up to 0.17 Å.", "Calculated moments can open a gap as narrow as this crystal's in one that is really a metal, as r²SCAN's do in TaSe₂, though a real gap may also be wider."]}, "run_times": {"this_property": ["HSE06 single point with band energies (36 atoms, 12 k-points, bands at 7 k-points, spin-polarised): 2.0 min on 16 vCPUs (AMD EPYC)."]}}